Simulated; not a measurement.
{"fragment": "Al(CH3CH(CH2)CH3)3", "formula": "AlC12H27", "covered_by": "tmm*, 3 in the cell, or 1.9 a nm²", "abbreviations": {"CH3CH(CH2)CH3": "isobutyl, C4H9", "tmm": "trimethylenemethane, C4H6"}, "face": "RuAl(100)", "about": "Part of a network of reactions for the thermal atomic layer deposition of RuAl on itself. The slab was cut from the crystal at rev-vdW-DF2's lattice (a = 2.993 Å), and is 8.8 Å thick, with its lowest 57% of atoms held and Al outermost. In rev-vdW-DF2 it had the lowest surface energy of 8 endings of 5 low-index faces that aren't polar, each in its smallest cell, at chemical potentials midway between those of the film's equilibria with its two neighbouring solids. In rev-vdW-DF2's tests of this slab with Cl, CO and an adatom, a finer k-mesh than the energies' moved an energy of adsorption by up to 0.02 eV (0.9%), a wider cell (where the site was the same) by 0.02 eV (0.9%), and more held layers by 0.02 eV (1.2%), where the percentages are of those energies' mean size.", "method": "Plane-wave PAW DFT in our DFT code. rev-vdW-DF2 made the structures and vibrations, from starts that learned potentials proposed, and r²SCAN+rVV10, optB88-vdW and RPBE are single points on those structures. optB88-vdW is close kin to rev-vdW-DF2, so their agreement shows little. RPBE has no dispersion, so it binds large fragments too weakly, to the slab and to each other. A star marks what is adsorbed. Energies are electronic, with no zero-point energy unless they say so. PET-MAD ran with D3 dispersion. The slab is Al72Ru54, with its lowest 72 atoms held, in a cell of 1.61 nm² by 30 Å, with a dipole correction. Its k-mesh is 2×2 shifted for structures and 3×3 for energies, which are extrapolated from a Gaussian smearing of 0.2 eV. Each energy had a search for lower electronic states. rev-vdW-DF2's also tested for a magnet, and the other methods have spin only where it found one. In a bond or a structure the slab's atoms are marked (s) and the layer's (l), and z is from the slab's highest atom under the layer alone. Atoms count as bonded within 1.22 times the sum of their covalent radii plus 0.1 Å, and hollows of different stacking aren't told apart. Wavenumbers are with the slab held still, so by the reduced mass the stretch of a bond to one of its atoms is too low, by up to about half where that atom is much the lighter. The layer is held still too, so the stretch of a heavy atom's bond to one of its light atoms can be several times too low. The layer's copies are spectators, and whatever the equation names is added to them. Every structure has that same count, which stay whole on the slab but are arranged anew, and its energy is taken against the layer alone, as its own search arranged it, which needn't be the lowest way. What is added can squeeze the spectators into the rest of a small cell, which can cost more than on a wide face at this coverage. Only a metal atom that is added, bare or in a complex, may bond to spectators, and not if one of its ligands is their like. Any other bond to one counts as another species, and so as another step. Whether such a layer would form, or last at a process's temperature, isn't tested here.", "the_layer_alone_in_rev-vdW-DF2": {"copies_by_their_bonds": {"C to 1 Al (×3)": 3}}, "known_errors": ["Against 9 binding energies of H, O and small molecules on Ru, Rh and Ir, derived from measurements, the mean absolute error was 0.33 eV (29% of the mean size) in rev-vdW-DF2, 0.49 (43%) in r²SCAN+rVV10, 0.33 (29%) in optB88-vdW and 0.29 (25%) in RPBE. In rev-vdW-DF2, all of them were too strong. RPBE's error is mostly that of NH₃ and two alkanes, which it binds too weakly or not at all. In rev-vdW-DF2, 7 differences between them of over 0.2 eV (0.61 on average) were 25% off, and 100% had the right sign. So rev-vdW-DF2 missed our pass mark (0.2 eV and 25%, with differences under 50% off and 85% right in sign). Trends between faces are barely tested. No measured case had a halogen, a precursor or a large ligand, or was on Mo or a compound.", "In all 26 whole reactions that were checked against tabulated enthalpies (of metal halides, carbonyls and RuO₄), all four methods put the way from the gaseous precursor to the film too far uphill, by a mean 1.6 to 1.9 eV a molecule (47% to 57% of the mean size). Their spread doesn't show this error, and how it's shared among the steps is unknown.", "That check is of clean faces. Among spectators only two values were checked, water's binding among O on Ru and CO's barrier to burning among O on Rh (with 0.44 of a layer, against the measured 0.5), and the mean absolute error was 0.18 eV (20% of the mean size) in rev-vdW-DF2, 0.33 (37%) in r²SCAN+rVV10, 0.18 (21%) in optB88-vdW and 0.27 (30%) in RPBE. These are too few for a pass.", "A lower arrangement may exist. A fragment that is no step's reactant has seldom had such a start.", "Of 161 random states and tops on covered faces, a search twice as long from another seed found one lower by over 0.1 eV for 29 (18%), by 1.12 eV at most, and only a higher one for 25. It found one for 1 of the 2 that had none.", "In 14 random cases with no spin in the narrower cells, VASP's r²SCAN+rVV10 gave the saddles' heights over their two ends within 0.008 eV of this program's on average (1.0% of their mean size), and 0.04 eV at worst."], "search": "The learned potential PET-MAD relaxed 56 starts, and then 32 changes to the lowest. The starts brought the free molecule down onto the layer or into a hole in it, or took its poses from the clean face, so a lower form may lie behind a barrier. One more had DFT's state on the clean face, held while the spectators settled. Another learned potential relaxed the lowest again. DFT relaxed 5 of the proposed structures.", "reaction": "Al(CH3CH(CH2)CH3)3(g) → Al(CH3CH(CH2)CH3)3*", "its_energy_eV": {"covered": {"rev-vdW-DF2": -0.93, "r²SCAN+rVV10": -0.96, "optB88-vdW": -1.21, "RPBE": 0.58, "range": "1.79 eV, 195% of their mean size (0.28 eV without RPBE)", "signs": "differ, but only by RPBE's"}, "clean": {"rev-vdW-DF2": -1.69, "r²SCAN+rVV10": -1.83, "optB88-vdW": -1.78, "RPBE": 0.21}}, "rise_from_the_clean_face_eV": {"rev-vdW-DF2": 0.76, "r²SCAN+rVV10": 0.87, "optB88-vdW": 0.56, "RPBE": 0.37, "range": "0.50 eV, 78% of their mean size (0.31 eV without RPBE)", "signs": "agree"}, "in_rev-vdW-DF2": {"bonded": "no bond to the slab", "bonded_on_the_clean_face": "Al to 4 Al and 1 Ru; C to 1 Al (×2); H to 1 Al", "bonds_to_the_slab_Å": "none, and the nearest contact is 2.34 Å", "own_bonds_Å": {"Al1–C2": 2.0, "C2–C5": 1.53, "C5–C7": 1.53, "C5–C11": 1.53, "Al1–C15": 1.99, "C15–C18": 1.54, "C18–C20": 1.53, "C18–C24": 1.53, "Al1–C28": 1.99, "C28–C31": 1.54, "C31–C33": 1.53, "C31–C37": 1.53}, "bader_charge_e": -0.09, "bader_charges_e": {"Al1": 2.21, "C2": -0.67, "C5": 0.08, "C7": 0.02, "C11": 0.01, "C15": -0.68, "C18": 0.09, "C20": 0.02, "C24": 0.02, "C28": -0.68, "C31": 0.09, "C33": 0.02, "C37": 0.02}, "work_function_eV": {"the_layer_alone": 3.78, "with_it": 3.49}, "wavenumbers_cm-1": "30 35 37 42 50 54 56 63 69 77 83 89 102 106 128 163 187 216 231 236 241 261 268 270 337 343 352 362 367 368 417 476 487 527 580 605 637 684 730 784 788 793 884 897 898 938 939 940 941 943 949 963 987 992 998 1008 1013 1130 1151 1154 1159 1162 1164 1170 1184 1185 1254 1281 1292 1306 1319 1324 1344 1347 1351 1359 1361 1369 1376 1382 1394 1421 1425 1431 1434 1439 1440 1442 1444 1448 1449 1454 1457 2653 2778 2848 2879 2879 2894 2898 2903 2909 2915 2929 2930 2933 2944 2948 2953 2967 2977 2983 2989 2991 2992 2994 2994 2999 3001 3005", "to_the_nearest_spectators_Å": ["H32–H(l) 2.21", "H26–H(l) 2.28", "Al1–H(l) 3.30"], "structure_Å": "Al1 0.00 0.00 4.32; C2 0.13 1.35 2.85; H3 -0.86 1.80 2.62; H4 0.41 0.71 1.99; C5 1.19 2.45 3.02; H6 1.38 2.92 2.02; C7 0.72 3.58 3.94; H8 1.49 4.37 4.01; H9 -0.20 4.03 3.55; H10 0.52 3.21 4.95; C11 2.53 1.86 3.48; H12 3.33 2.63 3.50; H13 2.86 1.05 2.82; H14 2.45 1.45 4.51; C15 -0.69 0.47 6.12; H16 -0.30 1.48 6.38; H17 -0.25 -0.22 6.86; C18 -2.23 0.48 6.29; H19 -2.46 0.75 7.34; C20 -2.83 -0.90 6.03; H21 -2.66 -1.21 4.98; H22 -3.92 -0.90 6.18; H23 -2.39 -1.66 6.69; C24 -2.88 1.53 5.39; H25 -2.46 2.54 5.55; H26 -2.73 1.28 4.32; H27 -3.97 1.59 5.55; C28 0.75 -1.76 3.78; H29 1.44 -1.54 2.95; H30 -0.07 -2.36 3.31; C31 1.47 -2.62 4.84; H32 1.96 -3.47 4.33; C33 0.50 -3.22 5.85; H34 -0.28 -3.82 5.35; H35 -0.01 -2.44 6.44; H36 1.02 -3.88 6.56; C37 2.58 -1.82 5.53; H38 3.15 -2.45 6.23; H39 3.29 -1.41 4.79; H40 2.15 -0.98 6.11; H(l) 1.41 -4.26 2.33; H(l) -3.27 2.24 2.32; H(l) -2.35 -1.47 2.52"}, "notes": ["Al(CH3CH(CH2)CH3)3* is bound differently on the clean face (Al to 4 Al and 1 Ru; C to 1 Al (×2); H to 1 Al), so the two faces' values are of unlike states."], "run_times": ["a search for a fragment's layers with the learned potential PET-MAD (226 atoms): 5,346 s on 16 vCPUs (AMD EPYC).", "anneals by molecular dynamics, and relaxations with a learned potential, and not DFT (156 atoms): 109 s on one shared H100.", "relaxations with a learned potential, and not DFT, 2 runs (156 to 196 atoms): 2 s each on one shared H100.", "rev-vdW-DF2 relaxation of a slab in our DFT code, 9 runs (156 to 196 atoms): 99 to 1,008 s each on 16 vCPUs (AMD EPYC, Intel Xeon).", "rev-vdW-DF2 single point on a slab in our DFT code, with a search for lower electronic states, 5 runs (156 to 196 atoms): 129 to 1,194 s each on 16 vCPUs (AMD EPYC, Intel Xeon).", "a search for a fragment's poses with the learned potential PET-MAD (166 atoms): 1,411 s on 16 vCPUs (AMD EPYC).", "a search for a fragment's poses among spectators with the learned potential PET-MAD (196 atoms): 832 s on 16 vCPUs (Intel Xeon).", "a search for spectators' places around a held fragment with the learned potential PET-MAD (196 atoms): 332 s on 16 vCPUs (AMD EPYC).", "r²SCAN+rVV10 single point on a slab in our DFT code, with a search for lower electronic states, 2 runs (156 to 196 atoms): 254 to 326 s each on 16 vCPUs (AMD EPYC).", "optB88-vdW single point on a slab in our DFT code, with a search for lower electronic states, 2 runs (156 to 196 atoms): 110 to 367 s each on 16 vCPUs (AMD EPYC, Intel Xeon).", "RPBE single point on a slab in our DFT code, with a search for lower electronic states, 2 runs (156 to 196 atoms): 124 to 130 s each on 16 vCPUs (AMD EPYC).", "rev-vdW-DF2 force constants of an adsorbate by finite differences in our DFT code, 7 runs (196 atoms): 815 to 2,657 s each on 16 vCPUs (AMD EPYC, Intel Xeon)."]}